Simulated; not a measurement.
{"material": "amorphous SiO₂/largely crystalline HfO₂ with an oxide layer of 75% La and 25% P", "family": "dipole layers between amorphous silica and largely crystalline hafnia", "design": {"dopant": "La", "codopant": "P", "share": 25}, "added_cations_1e14_per_cm2": {"La": 5.44, "P": 1.81}, "method": "Learned potentials made this structure. NEP89 quenched the two films, and PET-MAD relaxed them, and then, with every mass set to 25 u, melted the middle of the stack at 5000 K, held it at 3200 K for 4.5 ps, cooled it to 1400 K in 9 ps and then to 100 K, and relaxed it. r²SCAN at 500 eV (PAW, Γ point, dipole correction) then relaxed it for up to 12 steps, towards 0.12 eV/Å. Atoms tagged 0 stayed where the potentials put them, and those tagged 2 moved as one body. The undoped stacks' and crystalline oxides' values were calculated beforehand in the DFT code, with the same PAW files. A threshold shift is the vacuum step of a blank, which is the same stack with a layer of HfO₂, less this stack's. In trials with P alone, no chain of bonds joined the silica to the hafnia in 3 of 16 cells. The shift of such a cell is that of two separate faces with the oxide between them, and not of a bonded gate stack.", "check_against_measurements": "This method missed its check: for six elements, differences between mean shifts were 0.32 V off, where 0.25 was allowed and predicting no change gives 0.44. That supports a large change's direction, and not its size. The other quantities are unchecked. No measured shift was compared for P.", "limits": "There is no silicon channel, gate metal or fixed charge, and the layer was put at the interface by hand. The potentials have no explicit long-range electrostatics. PET-MAD's energies favour large dipoles more than r²SCAN's do, so it probably exaggerates differences between layers. The slab's free faces can set its gap. The melt's height is fixed by an assumed volume for each oxide, which the added thickness mostly repeats.", "note": "This is one small glass. Its step scatters from glass to glass by 0.6 to 1.2 V, depending on the layer, so only the mean of many is a prediction. A state's shares are as the DFT code divides it among the atoms, and another division would give other shares.", "zero_of_the_shifts": "The blank only adds HfO₂ to HfO₂, which should shift nothing, yet its vacuum step lies 0.26 ± 0.05 V from that of the stack with no layer, for an unknown cause. So the zero of these shifts is unsure by about that much, and those from the blank were mostly more negative than the measured ones.", "threshold_shift_of_all_cells_V": {"mean": -0.515, "standard_error": 0.074, "cells": 128, "mean_from_the_stack_with_no_layer": -0.25}, "r2SCAN": {"vacuum_step_hafnia_less_silica_eV": -1.579, "slab_gap_eV": 3.756, "highest_filled_state_shares": {"O": 0.95, "Si": 0.03, "Hf": 0.0, "P": 0.0, "La": 0.02}, "lowest_empty_state_shares": {"O": 0.42, "Si": 0.0, "Hf": 0.57, "P": 0.0, "La": 0.01}, "threshold_shift_V": 0.313, "largest_force_left_eV_per_angstrom": 0.111, "dopants": {"La": {"effective_coordination_number": 5.13, "oxygen_bond_angstrom": 2.419, "share_of_its_oxygens_on_Si": 0.39, "share_of_its_oxygens_on_Hf": 0.61}, "P": {"effective_coordination_number": 3.94, "oxygen_bond_angstrom": 1.538, "share_of_its_oxygens_on_Si": 0.38, "share_of_its_oxygens_on_Hf": 0.5}}, "Si_O_Si_bridges": 40, "oxygens_on_one_Si": 16, "O_O_bonds": 0}, "structure_from_the_learned_potentials": {"cell_angstrom": [10.5, 10.5, 30.0], "elements": "O O Si O O O O O O Si Si O Si Si Si O O O Si O O O Si O O O Si Si O O Si O O O Si O Si O O Si O O O O O Si O Si O Si Si O O Si Si Si O O O O O Si O O O O Si Si O O O O Hf O O Hf Hf O O Hf O O O Hf O O O O O O O O O Hf O O O Hf Hf O O Hf O Hf O O Hf O Hf O Hf O O O Hf O Hf Hf O O O O O Hf Hf O Hf Hf Hf Hf O O O O O O Hf O O O O Hf O O P P O O La O O O O O O O O O La La O La O La O La", "tags": "0111101110000010111110111110000101101110001000100110001101101110110101012112212111112221121122221122211112222121211112222211211211111122112222221111111111111111111111", "positions_angstrom": [[4.499, 5.243, 8.25], [1.794, 2.37, 10.054], [4.807, 2.507, 13.514], [8.644, 5.507, 11.37], [2.216, 9.87, 14.249], [5.368, 9.921, 8.08], [3.311, 2.792, 12.82], [0.536, 7.785, 13.522], [6.019, 7.973, 15.663], [0.792, 3.009, 8.901], [7.914, 2.068, 6.626], [8.447, 5.785, 8.76], [2.76, 0.124, 5.886], [0.438, 2.083, 6.116], [0.572, 2.585, 11.151], [2.792, 8.955, 5.473], [9.395, 1.433, 16.42], [1.257, 5.872, 15.445], [7.84, 4.896, 15.874], [2.671, 5.434, 13.117], [3.088, 7.508, 14.471], [0.823, 3.657, 5.731], [3.856, 8.292, 11.014], [6.056, 1.258, 10.05], [7.964, 1.77, 11.921], [8.982, 10.399, 13.714], [1.561, 0.229, 15.463], [3.788, 9.513, 8.274], [1.086, 4.467, 8.182], [6.609, 2.054, 5.621], [2.963, 7.455, 6.303], [3.95, 6.893, 10.229], [4.731, 3.863, 5.996], [3.626, 4.47, 10.778], [4.581, 5.451, 9.863], [4.02, 1.155, 5.468], [2.78, 4.131, 12.128], [2.615, 8.439, 12.029], [5.2, 8.272, 11.961], [8.201, 5.135, 7.303], [9.337, 1.757, 5.873], [6.716, 5.608, 6.734], [0.032, 1.386, 12.044], [8.079, 3.522, 7.33], [2.84, 0.066, 7.505], [6.01, 0.874, 8.496], [5.471, 1.272, 12.632], [5.057, 2.26, 6.154], [9.622, 5.495, 6.532], [9.135, 1.246, 12.912], [6.61, 0.966, 11.539], [3.342, 8.028, 7.78], [1.396, 0.926, 5.426], [5.08, 5.308, 6.721], [2.005, 8.391, 13.527], [7.673, 5.998, 10.203], [7.493, 1.018, 7.817], [6.832, 0.166, 16.013], [4.521, 1.908, 14.979], [1.676, 6.366, 6.32], [6.158, 5.307, 10.264], [6.855, 8.389, 11.783], [10.04, 3.089, 9.964], [4.261, 6.503, 5.923], [3.656, 9.463, 9.907], [1.115, 3.89, 11.998], [0.707, 5.04, 6.67], [2.674, 5.921, 14.712], [0.707, 1.94, 7.698], [2.648, 0.8, 16.458], [5.08, 1.998, 7.767], [5.586, 3.899, 13.392], [9.165, 4.647, 23.035], [7.752, 8.256, 17.861], [7.741, 2.874, 18.889], [3.914, 2.06, 24.141], [7.414, 2.061, 24.143], [8.073, 5.36, 14.33], [5.662, 6.009, 24.516], [3.869, 1.853, 20.581], [3.885, 3.564, 19.518], [3.101, 7.423, 20.113], [8.831, 7.638, 20.449], [0.315, 5.381, 17.18], [0.41, 8.783, 22.759], [9.166, 3.204, 24.565], [3.913, 8.782, 22.756], [5.769, 4.948, 20.908], [7.775, 3.329, 16.073], [3.917, 6.061, 22.557], [8.981, 5.711, 16.682], [2.075, 9.822, 20.94], [7.408, 8.781, 22.758], [9.158, 9.895, 23.042], [7.411, 6.062, 22.557], [9.159, 0.761, 24.515], [6.376, 5.499, 16.216], [0.505, 0.557, 20.433], [5.661, 9.899, 23.045], [7.418, 3.532, 22.749], [2.162, 3.202, 24.559], [7.793, 1.555, 20.443], [5.7, 9.824, 20.838], [6.126, 7.013, 17.636], [9.164, 4.676, 20.973], [0.414, 6.063, 22.556], [5.666, 4.649, 23.034], [5.662, 0.764, 24.522], [0.41, 7.306, 24.145], [7.502, 0.38, 18.858], [3.912, 7.307, 24.145], [5.887, 2.305, 20.574], [9.157, 8.45, 24.57], [7.232, 5.407, 18.658], [7.689, 6.011, 20.468], [3.824, 0.585, 19.169], [7.495, 8.992, 19.699], [0.412, 2.059, 24.139], [2.161, 6.007, 24.512], [3.916, 3.531, 22.747], [2.162, 0.76, 24.512], [0.409, 0.812, 22.556], [5.036, 8.776, 17.999], [5.942, 3.832, 19.006], [7.408, 7.306, 24.146], [1.799, 2.134, 20.494], [0.505, 3.826, 20.015], [2.161, 9.894, 23.04], [7.389, 1.718, 17.16], [4.098, 9.165, 19.672], [5.518, 2.532, 17.513], [9.053, 10.238, 20.906], [2.06, 4.903, 20.924], [2.492, 8.974, 17.852], [3.919, 0.812, 22.558], [2.161, 8.45, 24.568], [3.893, 5.622, 20.289], [9.765, 2.166, 20.25], [7.409, 0.812, 22.559], [0.414, 3.532, 22.745], [5.659, 8.453, 24.574], [2.165, 4.646, 23.034], [9.162, 6.009, 24.514], [5.664, 3.206, 24.56], [1.005, 8.982, 17.652], [10.024, 2.324, 15.36], [0.765, 1.492, 14.843], [3.777, 5.072, 15.465], [4.667, 9.927, 15.951], [6.18, 7.445, 19.901], [7.108, 9.938, 11.524], [0.297, 9.792, 18.779], [0.42, 7.582, 17.632], [7.335, 7.589, 10.45], [9.243, 2.504, 14.016], [7.469, 7.804, 13.146], [0.117, 5.655, 19.179], [4.666, 5.638, 18.424], [3.397, 3.063, 16.786], [9.954, 5.723, 13.115], [1.178, 3.72, 18.1], [5.783, 6.079, 13.974], [0.021, 3.689, 15.737], [0.707, 7.394, 20.466], [0.573, 9.658, 16.276], [8.225, 8.944, 15.323]]}, "structure_after_r2SCAN": {"cell_angstrom": [10.5, 10.5, 30.0], "elements": "O O Si O O O O O O Si Si O Si Si Si O O O Si O O O Si O O O Si Si O O Si O O O Si O Si O O Si O O O O O Si O Si O Si Si O O Si Si Si O O O O O Si O O O O Si Si O O O O Hf O O Hf Hf O O Hf O O O Hf O O O O O O O O O Hf O O O Hf Hf O O Hf O Hf O O Hf O Hf O Hf O O O Hf O Hf Hf O O O O O Hf Hf O Hf Hf Hf Hf O O O O O O Hf O O O O Hf O O P P O O La O O O O O O O O O La La O La O La O La", "tags": "0111101110000010111110111110000101101110001000100110001101101110110101012112212111112221121122221122211112222121211112222211211211111122112222221111111111111111111111", "positions_angstrom": [[4.499, 5.243, 8.25], [1.835, 2.374, 10.015], [4.935, 2.484, 13.508], [8.692, 5.536, 11.357], [2.487, 9.882, 14.281], [5.368, 9.921, 8.08], [3.427, 2.769, 12.836], [0.645, 7.898, 13.596], [6.219, 7.936, 15.711], [0.792, 3.009, 8.901], [7.914, 2.068, 6.626], [8.447, 5.785, 8.76], [2.76, 0.124, 5.886], [0.438, 2.083, 6.116], [0.665, 2.615, 11.149], [2.792, 8.955, 5.473], [9.578, 1.267, 16.343], [1.354, 5.734, 15.237], [8.096, 4.848, 15.826], [2.93, 5.438, 13.052], [3.198, 7.491, 14.477], [0.823, 3.657, 5.731], [3.915, 8.292, 11.011], [6.093, 1.275, 10.044], [8.042, 1.822, 11.906], [9.028, 10.435, 13.649], [1.778, 0.236, 15.467], [3.788, 9.513, 8.274], [1.086, 4.467, 8.182], [6.609, 2.054, 5.621], [2.963, 7.455, 6.303], [3.982, 6.876, 10.25], [4.731, 3.863, 5.996], [3.715, 4.408, 10.734], [4.625, 5.447, 9.857], [4.02, 1.155, 5.468], [2.923, 4.103, 12.115], [2.694, 8.433, 12.049], [5.282, 8.313, 11.916], [8.201, 5.135, 7.303], [9.337, 1.757, 5.873], [6.716, 5.608, 6.734], [0.118, 1.402, 12.014], [8.079, 3.522, 7.33], [2.84, 0.066, 7.505], [6.01, 0.874, 8.496], [5.577, 1.258, 12.616], [5.057, 2.26, 6.154], [9.622, 5.495, 6.532], [9.224, 1.293, 12.882], [6.707, 0.986, 11.511], [3.342, 8.028, 7.78], [1.396, 0.926, 5.426], [5.08, 5.308, 6.721], [2.148, 8.426, 13.568], [7.704, 6.014, 10.202], [7.493, 1.018, 7.817], [7.001, 0.131, 16.06], [4.706, 1.901, 14.986], [1.676, 6.366, 6.32], [6.199, 5.321, 10.26], [6.931, 8.424, 11.745], [10.088, 3.136, 10.007], [4.261, 6.503, 5.923], [3.662, 9.454, 9.903], [1.25, 3.901, 12.005], [0.707, 5.04, 6.67], [2.825, 5.895, 14.646], [0.707, 1.94, 7.698], [2.78, 0.895, 16.49], [5.08, 1.998, 7.767], [5.702, 3.885, 13.38], [9.585, 4.608, 23.005], [8.118, 8.202, 17.818], [8.109, 2.84, 18.868], [4.333, 2.021, 24.111], [7.833, 2.022, 24.113], [8.28, 5.322, 14.278], [6.082, 5.97, 24.486], [4.268, 1.818, 20.562], [4.268, 3.55, 19.55], [3.471, 7.391, 20.05], [9.23, 7.599, 20.417], [0.582, 5.312, 17.104], [0.829, 8.744, 22.729], [9.586, 3.166, 24.535], [4.333, 8.744, 22.726], [6.183, 4.91, 20.887], [8.055, 3.284, 16.073], [4.337, 6.022, 22.527], [9.261, 5.674, 16.594], [2.538, 9.82, 20.919], [7.827, 8.743, 22.728], [9.578, 9.856, 23.012], [7.831, 6.024, 22.527], [9.578, 0.722, 24.485], [6.636, 5.444, 16.198], [0.922, 0.505, 20.396], [6.081, 9.86, 23.015], [7.838, 3.494, 22.719], [2.582, 3.163, 24.528], [8.197, 1.522, 20.406], [6.104, 9.788, 20.852], [6.465, 6.979, 17.622], [9.56, 4.584, 20.968], [0.833, 6.024, 22.526], [6.086, 4.61, 23.004], [6.082, 0.725, 24.492], [0.83, 7.267, 24.115], [7.859, 0.337, 18.853], [4.332, 7.268, 24.115], [6.284, 2.258, 20.566], [9.577, 8.412, 24.54], [7.605, 5.368, 18.619], [8.11, 5.948, 20.418], [4.234, 0.551, 19.14], [7.886, 8.93, 19.653], [0.831, 2.021, 24.109], [2.581, 5.968, 24.482], [4.335, 3.492, 22.717], [2.581, 0.721, 24.482], [0.829, 0.773, 22.526], [5.439, 8.746, 18.108], [6.314, 3.799, 18.998], [7.828, 7.268, 24.116], [2.197, 2.099, 20.473], [0.89, 3.786, 19.967], [2.581, 9.855, 23.01], [7.66, 1.659, 17.161], [4.487, 9.158, 19.758], [5.834, 2.504, 17.53], [9.481, 10.208, 20.872], [2.42, 4.912, 20.874], [2.933, 8.985, 17.654], [4.339, 0.773, 22.528], [2.581, 8.411, 24.538], [4.288, 5.599, 20.277], [10.189, 2.1, 20.128], [7.829, 0.774, 22.529], [0.833, 3.493, 22.715], [6.078, 8.415, 24.544], [2.585, 4.607, 23.004], [9.582, 5.97, 24.484], [6.084, 3.168, 24.53], [1.436, 8.89, 17.579], [10.217, 2.227, 15.34], [0.904, 1.378, 14.742], [3.931, 5.121, 15.476], [4.834, 9.898, 16.108], [6.604, 7.389, 19.925], [7.22, 9.963, 11.457], [0.776, 9.594, 18.803], [0.988, 7.436, 17.568], [7.389, 7.607, 10.417], [9.424, 2.513, 14.02], [7.554, 7.84, 13.109], [0.303, 5.57, 19.104], [5.04, 5.607, 18.422], [3.7, 3.098, 16.792], [10.09, 5.842, 13.024], [1.638, 3.772, 18.082], [5.958, 6.051, 13.986], [0.274, 3.502, 15.885], [1.079, 7.284, 20.382], [0.852, 9.592, 16.282], [8.395, 8.966, 15.262]]}, "run_times": ["melt and quench of 2 cells with the learned potential PET-MAD, 64 runs (166 atoms): 2,518 to 6,995 s each on 4 vCPUs (AMD EPYC, Intel Xeon).", "r²SCAN relaxation, 128 runs (166 atoms): 120 to 967 s each on 16 vCPUs (AMD EPYC, Intel Xeon).", "HSE06 single point, 4 runs (166 atoms): 465 to 1,938 s each on 16 vCPUs (AMD EPYC, Intel Xeon)."]}